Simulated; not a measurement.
{"formula": "Ca2GeO4", "space_group": "P2_1/c", "property": "orbital make-up of the electronic states", "method": {"name": "r²SCAN, with Löwdin's projections of the states", "program": "our DFT code", "known_error": "In our tests on 61 crystals, our DFT code and VASP agreed within 0.05 eV on a centre and 1 point on a share nine times in ten, but another choice of orbitals often changes a share by 10 to 60% of itself, and typically moves a centre by 0.1 eV, or by 0.3 for an early metal's d and 0.7 for a metal's p."}, "notes": ["Our DFT code projects the states on free atoms' orbitals, made orthogonal by Löwdin's method, and our own script averages over energy, so counts and shares are approximate.", "A shell's centre is the mean energy of the middle 80% of its filled states, over all its element's atoms, and its marks are the means around their 10% and 90% points. Its count includes its share of the bonds, so a formally empty shell has one too.", "What a shell has below the lowest energy that is counted, as in the 2s bands of N, O and F, is left out, so its count can be short.", "Energies are from the valence-band top, and states are counted down to −12 eV, or −17 for Ge 4s. A shell may have gaps between its marks, so its centre is a mean and needn't be a level. Weight in a distant band can pull a mark far out, and the centre too.", "The shares of the highest filled and the lowest empty state are means over any states that are degenerate with them. Those within 0.3 eV can differ, since a flatter band nearby can outweigh that state.", "The empty d shell of Ca is projected on for the shares, and not for the counts.", "The d shell of Ca is wide enough to take in part of the neighbours' states, so its weight in the filled states can be too high.", "The remaining notes are on the crystal's structure and ground state.", "The gap in r²SCAN is typically 20 to 30% too narrow, by our tests."], "caution": "Some of these results are doubtful; see the notes after them.", "values": {"filled_shells": {"Ge 4s": {"electrons_per_atom": 0.5, "centre_eV": -6.37, "lower_mark_eV": -6.5, "upper_mark_eV": -6.2}, "Ge 4p": {"electrons_per_atom": 1.0, "centre_eV": -3.58, "lower_mark_eV": -4.0, "upper_mark_eV": -2.7}, "O 2p": {"electrons_per_atom": 5.2, "centre_eV": -1.87, "lower_mark_eV": -4.3, "upper_mark_eV": -0.5}}, "shares_within_0.3_eV_of_the_valence_band_top_percent": {"O 2p": 96, "Ca 3d": 2, "Ge 4p": 1, "the rest": 2}, "shares_within_0.3_eV_of_the_conduction_band_bottom_percent": {"O 2p": 12, "Ge 4s": 11, "Ca 3d": 4, "Ge 4p": 1, "the rest": 72}, "shares_of_the_highest_filled_state_percent": {"O 2p": 96, "Ca 3d": 2, "the rest": 1}, "shares_of_the_lowest_empty_state_percent": {"Ge 4s": 11, "O 2p": 10, "Ca 3d": 3, "the rest": 77}}, "structure": {"cell": {"a": 5.653, "b": 6.886, "c": 10.444, "beta": 116.07}, "sites": [["Ca", "4e", 0.0066, -0.0008, 0.2952], ["Ca", "4e", 0.2828, 0.6519, 0.5641], ["Ge", "4e", 0.3587, 0.2162, 0.5821], ["O", "4e", 0.1399, 0.1613, 0.1352], ["O", "4e", 0.2662, 0.5247, 0.0485], ["O", "4e", 0.2921, 0.1564, 0.9224], ["O", "4e", 0.3093, 0.7407, 0.7946]], "relaxed_in": "r²SCAN", "starting_structure": "a guess, made by putting other elements into another crystal's structure, and relaxing or resizing it with learned potentials"}, "ground_state": {"method": "r²SCAN", "program": "our DFT code", "energy_above_hull_meV_per_atom": 42, "magnetic_order": "none"}, "notes_on_the_results": {"notes": ["The rest of the states lies in shells that aren't named, such as most elements' outer s, or in no orbital, as between the atoms. At the conduction-band bottom it is so large that the named shells are a poor description. Most metals' empty p shells aren't projected on, so their neighbours' counts and shares take in part of that weight.", "The remaining notes are on the crystal's structure and ground state.", "The crystal lies 42 meV per atom above another structure of this formula, a measured one (COD 2104154) in space group Pnma."]}, "run_times": {"this_property": ["Our DFT code, r²SCAN single point with density of states, 2 runs (28 atoms, 60 k-points, 480-point k-mesh for the density of states): 58 to 67 s each on 16 vCPUs (AMD EPYC).", "Of these, the runs added for the analysis of the shells (methods run: r²SCAN) used 18 vCPU-minutes.", "Of these, the runs added for the analysis of the band edges (methods run: r²SCAN) used 15 vCPU-minutes.", "A calculation may also rest on runs that weren't added for it."]}}